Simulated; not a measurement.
{"formula": "SrAg3Pd4O12", "space_group": "Im-3", "property": "a calculation that gave no result", "of": {"calculation": "the spins' linear response", "settings": {"transition": "Curie", "functional": "r2SCAN"}}, "method": {"name": "the spins' linear response, for the crystal as relaxed in r²SCAN", "program": "dft"}, "notes": ["The remaining notes are on the crystal's structure and ground state.", "Without a U, r²SCAN can turn an insulating oxide or halide with moments into a metal.", "r²SCAN can give a metal moments that are too large, or that the real one lacks, and can choose the wrong order."], "structure": {"cell": {"a": 7.693}, "sites": [["Ag", "6b", 0, 0.5, 0.5], ["Sr", "2a", 0, 0, 0], ["Pd", "8c", 0.25, 0.25, 0.25], ["O", "24g", 0, 0.1774, 0.3031]], "relaxed_in": "r²SCAN", "starting_structure": "a calculated one from the Open Quantum Materials Database"}, "ground_state": {"method": "r²SCAN", "program": "dft", "energy_above_hull_meV_per_atom": 30, "magnetic_order": "ferromagnetic", "kind_of_order_is_decided_in_this_method": false}, "notes_on_the_results": {"notes": ["The calculation in r²SCAN gave no ordering temperature. The response couldn't be completed, as happens where a moment dies on the finer mesh or the state is unstable, so there are no values."]}, "run_times": {"this_calculation": ["r²SCAN single point (20 atoms, 4×4×4 k-mesh, spin-polarised, light settings): 13 s on 4 vCPUs (Intel Xeon).", "r²SCAN single point with exchange couplings, stopped by an error (20 atoms, 8×8×8 k-mesh, spin-polarised): 82 s on 16 vCPUs (Intel Xeon).", "Together these used 23 vCPU-minutes."]}}